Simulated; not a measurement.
{"formula": "PbWO4", "space_group": "I4_1/a", "property": "a U for most anions' p and metals' d shells, and the gap", "method": {"name": "ACBN0, starting from the crystal as relaxed in r²SCAN", "program": "Octopus 16.4; Quantum ESPRESSO 7.5", "run_in": "PBEsol+U by ACBN0", "as_run": ["Octopus calculated a U, less its J, for each shell below, from its own orbitals and occupations by ACBN0, self-consistently in PBEsol, without spin or spin–orbit coupling and with no atom moved."], "by_quantity": ["band gap: PBEsol with ACBN0's U's"], "in_general": "ACBN0 gives most anions' p shells and most metals' filled or filling d shells a U, from their Hartree–Fock energy, self-consistently in PBEsol without spin–orbit coupling. Its orbitals aren't orthogonalised, which can change gaps by 1 eV. A magnet starts from its ground state's order, and its orbitals' states aren't searched. On 67 crystals, four magnetic, our tests missed measured gaps by 0.5 eV on average, and by up to 2.4. Octopus calculates the U's and the bands, and Quantum ESPRESSO checks the gap with the same U's. Our own scripts read the gaps from them."}, "notes": ["Octopus calculated a U, less its J, for each shell below, from its own orbitals and occupations by ACBN0, self-consistently in PBEsol, without spin or spin–orbit coupling and with no atom moved.", "Hubbard U: Pb 5d 14.49, W 5d 0.69 and O 2p 7.79 eV. No other shell gets one. A state counts towards a U by its share on that shell, so the U is smaller, often by half, where the shell's band mixes with another.", "The band edges were sought on the k-mesh, and at the ground state's own edges and nearest valleys."], "structure": {"origin_choice": 2, "cell": {"a": 5.482, "c": 12.029}, "sites": [["Pb", "4a", 0, 0.25, 0.125], ["W", "4b", 0, 0.25, 0.625], ["O", "16f", 0.1412, 0.0182, 0.7073]], "relaxed_in": "r²SCAN", "starting_structure": "a measured one from the Crystallography Open Database"}, "values": {"band_gap_by_ACBN0_in_eV": 3.56, "mean_U_of_the_most_electronegative_anion's_p_shell_by_ACBN0_in_eV": 7.8}, "notes_on_the_results": {"notes": ["Band gap: those U's give 3.56 eV (Quantum ESPRESSO, which checks it, gives 3.55 eV). It is indirect, and the least direct one is 3.68 eV. In plain PBEsol, on the same structure, the gap is 3.30 eV."]}, "run_times": {"this_calculation": ["Octopus, PBEsol ACBN0 self-consistent DFT+U ground state with a second run without U (12 atoms, 32 k-points, 42×32×42 real-space grid): 20 min on 16 vCPUs (AMD EPYC)."]}}